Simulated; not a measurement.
{"formula": "YCuSe2", "space_group": "C2/m", "property": "point defect", "of": {"defect": "As on Se's site", "site": ["Se", "4i", 0.3805, 0, 0.7058]}, "method": {"name": "HSE06 supercell at one k-point, with the atoms held where r²SCAN left them after a search in PBEsol, and corrected for its size", "program": "VASP 6.6.1, with our DFT code for the band gap and the permittivities, and pydefect 0.10.1 for the correction"}, "notes": ["Only the nearest neighbours are listed, so longer bonds may be left out.", "The remaining notes are on the crystal's structure and ground state.", "r²SCAN puts Cu's and Ag's filled d levels too high, so such a compound's gap is typically 0.6 to 1.1 eV too narrow, and can close."], "caution": "Some of these results are doubtful; see the notes after them.", "values": {"host_band_gap_eV": 1.97, "stable_charges": [0, -1], "transition_levels": [{"charges": "0/-1", "above_valence_band_eV": null, "below_conduction_band_eV": null}]}, "structure": {"cell": {"a": 14.556, "b": 4.07, "c": 7.088, "beta": 117.98}, "sites": [["Y", "4i", 0.2496, 0, 0.255], ["Cu", "4i", 0.0642, 0, 0.4056], ["Se", "4i", 0.1267, 0, 0.7954], ["Se", "4i", 0.3805, 0, 0.7058]], "relaxed_in": "r²SCAN", "starting_structure": "a guess, made by putting other elements into another crystal's structure, and relaxing or resizing it with learned potentials"}, "ground_state": {"method": "r²SCAN", "program": "our DFT code", "energy_above_hull_meV_per_atom": 3, "magnetic_order": "none"}, "notes_on_the_results": {"notes": ["Charges from +3 to −1 were calculated, in a supercell of 48 atoms whose images lie 9.6 Å apart. There, at one mean-value k-point, away from Γ, VASP relaxed 15 defect structures with PBEsol, and then, with r²SCAN, the best at each charge that the defect held. A relaxation stops, often at its first step in the second functional, once it is predicted to gain under 4 meV more in the first or 8 meV in the second, and that gain is counted. One that runs out of steps may have up to 50 meV left. The size correction (after Kumagai and Oba) uses a static permittivity of 11.2 to 15.9 by axis. Of two sites it is on the one that is lowest at a charge of −1, by 0.12 eV in PBEsol. Its other charges were started only there, and on another site its levels may differ.", "VASP then ran HSE06 on three of the defect's structures and on the perfect cell, with the atoms held. Those are the states that were stable in r²SCAN or might become so, and the hybrid hasn't tested any other charge. The valence-band top is the perfect cell's highest level, moved by r²SCAN's step from its k-point to the true top, and the gap of 2.0 eV is HSE06's by our DFT code.", "A carrier that is widely spread in r²SCAN isn't shown to be localised in the hybrid. In so small a cell its exchange with itself and the size correction then make its level too deep, so that isn't settled. In our tests such acceptors came out 0.15 to 0.35 eV deeper than measured.", "As the Fermi level rises through the gap, the defect's charge goes from 0 to −1. (0/−1) isn't settled, and came out 0.38 eV above the valence-band top and 1.59 eV below the conduction-band bottom. No positive state was found to be stable in the gap (though the crossing (+1/0) lies only 0.12 eV inside the valence band).", "Counting from the valence-band top, the study from r²SCAN's energies, in the same gap, has (0/−1) at 0.12 eV.", "At a charge of −1, it has 2 Cu at 2.38 Å and 3 Y at 2.77 to 2.82 Å, where Se had 2 Cu at 2.45 Å and 3 Y at 2.85 to 2.88 Å. At a charge of 0, with one unpaired electron and 35% of the atoms' spin on one As, it has 2 Cu at 2.35 Å and 3 Y at 2.85 to 2.89 Å, where Se had 2 Cu at 2.45 Å and 3 Y at 2.85 to 2.88 Å."], "on_the_method": {"known_error": "Only two deep acceptors' levels were checked, which were 0.06 and 0.13 eV deeper than measured."}}, "run_times": {"this_property": ["Our DFT code, r²SCAN single point (8 atoms, 48 k-points): 8 s on 4 vCPUs (Intel Xeon).", "Our DFT code, HSE06 single point with band energies (8 atoms, 108 k-points, bands at 2 k-points): 66 s on 16 vCPUs (AMD EPYC).", "Our DFT code, r²SCAN single point with band energies (8 atoms, 108 k-points, bands at 4 k-points): 11 s on 4 vCPUs (Intel Xeon).", "Our DFT code, r²SCAN DFPT Γ-point phonons, permittivity and Born charges with their ground state (8 atoms, 135 k-points, further k-points of its own for the field's response): 59 s on 16 vCPUs (AMD EPYC).", "pydefect, finite-size charge corrections, 17 runs: 2 to 3 s each on 4 vCPUs, summing to 35 s.", "Its runs, timed or not, include those on the perfect crystal, and the semilocal search for the defect's structures."]}}